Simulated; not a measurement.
{"formula": "Na8PbO6", "space_group": "R-3", "property": "refractive index and optical absorption", "method": {"name": "r²SCAN by independent particles, moved to HSE06's gap, without excitons, local fields, phonons or spin–orbit coupling", "program": "dft", "known_error": "In our tests on 54 crystals with direct gaps over 1.2 eV, it missed the refractive index measured below the gap by 3% on average, while Abbe numbers were about a quarter too high, and absorption near the edge was often only half the measured."}, "notes": ["If p, d or f levels of Pb form a band edge, spin–orbit coupling mixes them, which can shrink the spread between polarisations.", "The onsets share the error of HSE06's gap. In our tests on 150 semiconductors to which it gave 1 to 4 eV, HSE06 missed the measured gap by 0.3 eV on average, and was up to about 1 eV too narrow in ionic ones.", "The remaining notes are on the crystal's structure and ground state.", "The gap in r²SCAN is typically 20 to 30% too narrow, by our tests."], "structure": {"cell": {"a": 6.335, "c": 17.081}, "sites": [["Na", "6c", 0, 0, 0.3404], ["Na", "18f", 0.0196, 0.3772, 0.8841], ["Pb", "3a", 0, 0, 0], ["O", "18f", 0.013, 0.3027, 0.075]], "relaxed_in": "r²SCAN", "starting_structure": "a calculated one, made by putting other elements into a structure from the Materials Project or the Crystallography Open Database and relaxing it with the learned potential PET-OMat"}, "values": {"refractive_index_at_long_wavelengths": 1.83, "electronic_permittivity": 3.36, "refractive_index_at_589_nm": 1.94, "refractive_index_at_589_nm_by_polarisation": {"across c": 1.93, "along c": 1.95}, "birefringence_at_long_wavelengths": 0.006, "birefringence_at_589_nm": 0.017, "abbe_number": null, "onset_of_direct_absorption_at_1_per_μm_eV": 2.77, "onset_above_band_gap_eV": 0.05, "onset_of_direct_absorption_at_10_per_μm_eV": 3.22, "direct_absorption_at_589_nm_per_μm": 0, "efficiency_of_an_ideal_solar_cell_0.5_μm_thick_by_direct_absorption_percent": 7.3}, "ground_state": {"method": "r²SCAN", "program": "dft", "energy_above_hull_meV_per_atom": 26, "magnetic_order": "none"}, "notes_on_the_results": {"notes": ["Every transition is moved up by 0.77 eV, which makes the least direct gap 2.75 eV, as in HSE06. The band gap in HSE06 is 2.72 eV, and without phonons nothing is absorbed between the two.", "The transition across r²SCAN's least direct gap, at Γ, is allowed: its Kane energy 2|p|²/m is 1.37 eV, as a mean over polarisations (0.00 across c and 4.1 along c). That is summed over the 3 transitions within about 0.03 eV of the lowest.", "Some polarisation reaches 1 per μm at 2.75 eV, and at 2.87 eV all of them do, a spread of 0.12 eV. By axis, it is first reached at 2.87 eV across c and 2.75 eV along c.", "Up to 10 eV, the mean ε₂, smoothed by 0.1 eV, has 5 peaks, of which the lowest in energy and the most prominent are 2.7 at 4.2 eV, 7.0 at 6.2 eV, 2.3 at 7.0 eV and 3.4 at 8.5 eV.", "The mean index rises by 0.1164 from 656 to 486 nm, for an Abbe number of 8.0, which doesn't count, since the crystal absorbs at or near those wavelengths.", "Sunlight (AM1.5G) offers 3.8 mA/cm² above the band gap of 2.72 eV, of which a film 500 nm thick on a mirror, with no reflection at its front, absorbs 3.3. With only the radiative loss of a perfect absorber with that gap, a film's efficiency would be 7.3%."]}, "run_times": {"this_property": ["HSE06 single point with band energies (15 atoms, 4×4×4 k-mesh, bands at 1 k-point): 16 s on 16 vCPUs (Intel Xeon).", "r²SCAN single point with independent-particle optics (15 atoms, 98 k-points, 105 bands, k·p interpolation between the k-points): 37 s on 4 vCPUs (Intel Xeon).", "r²SCAN single point with independent-particle optics (15 atoms, 98 k-points, 1 k-point for the optics, 22 empty bands): 10 s on 4 vCPUs (Intel Xeon).", "Together these used 7.4 vCPU-minutes."]}}